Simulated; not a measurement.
{"formula": "LiAgI2Br6", "space_group": "P-1", "property": "Bader charges", "method": {"name": "r²SCAN+rVV10, with Bader's analysis of the density", "program": "our DFT code", "known_error": "In our tests on over 100 crystals, our DFT code's and VASP's mean charges of an element differed by 0.01 e in the median, and by about 0.3 e at most, in perchlorates, where our DFT code's match a calculation with all the electrons."}, "notes": ["Sites are numbered by element in the order of the structure's list, and are given only where an element's atoms differ by 0.05 e or more.", "A Bader charge is not an oxidation state: in a salt it's usually smaller, and in an alloy it also counts how the atoms share the space.", "Our own script averages the atoms' charges, and gives any maximum of the density on a bond between two like atoms of a non-metal or metalloid to those atoms.", "The values leave out spin–orbit coupling.", "The remaining notes are on the crystal's structure and ground state.", "r²SCAN+rVV10 puts Cu's and Ag's filled d levels too high, so such a compound's gap is typically 1 to 2 eV too narrow, and can close."], "caution": "The crystal's structure or ground state is in some doubt; see the notes after the results.", "values": {"mean_charges_e": {"Li": 0.9, "Ag": 0.67, "I": 0.23, "Br": -0.34}, "charges_of_unlike_sites_e": {"Br1": -0.42, "Br2": -0.22, "Br3": -0.37}, "mean_basin_volumes_Å3": {"Li": 3.9, "Ag": 18.4, "I": 38.8, "Br": 34.6}}, "structure": {"cell": {"a": 5.847, "b": 7.399, "c": 8.46, "alpha": 94.6, "beta": 112.49, "gamma": 110.15}, "sites": [["Li", "1a", 0, 0, 0], ["Ag", "1b", 0, 0, 0.5], ["I", "2i", 0.3322, 0.7511, 0.1713], ["Br", "2i", 0.1575, 0.2094, 0.3148], ["Br", "2i", 0.1019, 0.7176, 0.4052], ["Br", "2i", 0.4829, 0.2599, 0.0653]], "relaxed_in": "r²SCAN+rVV10", "starting_structure": "a calculated one from the Alexandria database"}, "ground_state": {"method": "r²SCAN+rVV10", "program": "our DFT code", "energy_above_hull_meV_per_atom": 56, "magnetic_order": "none"}, "notes_on_the_results": {"notes": ["The remaining notes are on the crystal's structure and ground state.", "The crystal's relaxation moved far from the starting structure."]}, "run_times": {"this_property": ["Our DFT code, r²SCAN+rVV10 single point with Bader charges (10 atoms, 120 k-points): 15 s on 16 vCPUs (Intel Xeon)."]}}